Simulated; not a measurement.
{"formula": "TlAgMnCl4", "space_group": "P2_1/m", "property": "magnetic ordering temperature, exchange couplings and magnons", "method": {"name": "r²SCAN+U+rVV10 (U = 1.7 eV on Mn) fit to collinear orders' energies, with a classical Monte Carlo", "program": "The DFT code and UppASD 6.0.2", "known_error": "On oxides and fluorides with a U it was mostly too low, and came within a quarter of the measured ordering temperature for 7 of 9 in our first test but only 1 of 11 in a second, where it gave 0.1 to 2 times the measured one, and it was far too high for a ferromagnetic iodide."}, "notes": ["The couplings are from the energies of collinear orders, with the relaxed crystal held. 17 runs were made, in cells of up to 28 atoms. The k-meshes have 12 to 24 points.", "The magnons are from linear spin-wave theory without anisotropy.", "The Curie–Weiss temperature is much rougher than an ordering temperature, and can have the wrong sign where couplings compete.", "A coupling's neighbours are the number of such pairs that an atom of its first site has, on average.", "With the same couplings, quantum spins S would have mean-field and Curie–Weiss temperatures (S + 1)/S times as large as these classical ones.", "With a U the couplings and magnons may still be too strong. Classical spins order too low, which can hide that in the temperature.", "The values leave out spin–orbit coupling.", "The remaining notes are on the crystal's structure and ground state.", "In our tests on five chlorides and bromides, the gap in r²SCAN with a U was up to 1.5 eV too narrow.", "With spin–orbit coupling a gap in r²SCAN+U+rVV10 is usually too narrow, so it needn't be nearer the real one than the gap without.", "r²SCAN+U+rVV10 can choose the wrong magnetic order, or give one to a crystal that really has none."], "values": {"neel_temperature_K": 3.7, "mean_field_temperature_K": 6.4, "curie_weiss_temperature_K": -8.7, "model_keeps_the_order": true, "magnon_bandwidth_meV": 0.78, "fastest_magnon_speed_km_per_s": 0.46, "slowest_magnon_speed_km_per_s": 0.21, "mean_spins_with_what_they_induce_μB": {"Mn": 5.0}, "chief_couplings": [{"pair": "Mn–Mn", "distance_Å": 5.15, "neighbours": 2, "spins": "opposed", "J_meV": -0.62}, {"pair": "Mn–Mn", "distance_Å": 5.84, "neighbours": 2, "spins": "opposed", "J_meV": -0.09}, {"pair": "Mn–Mn", "distance_Å": 6.27, "neighbours": 2, "spins": "parallel", "J_meV": 0.02}, {"pair": "Mn–Mn", "distance_Å": 6.63, "neighbours": 2, "spins": "opposed", "J_meV": -0.24}, {"pair": "Mn–Mn", "distance_Å": 6.91, "neighbours": 2, "spins": "parallel", "J_meV": -0.15}, {"pair": "Mn–Mn", "distance_Å": 8.06, "neighbours": 2, "spins": "opposed", "J_meV": -0.02}, {"pair": "Mn–Mn", "distance_Å": 8.63, "neighbours": 2, "spins": "parallel", "J_meV": -0.02}]}, "structure": {"cell": {"a": 6.274, "b": 6.907, "c": 8.634, "beta": 105.35}, "sites": [["Tl", "2e", 0.2287, 0.25, 0.0488], ["Ag", "2e", 0.1837, 0.25, 0.5316], ["Mn", "2e", 0.7643, 0.25, 0.6717], ["Cl", "2e", 0.5177, 0.25, 0.4149], ["Cl", "2e", 0.6332, 0.25, 0.9017], ["Cl", "4f", 0.0378, -0.0016, 0.7175]], "relaxed_in": "r²SCAN+U+rVV10 (U = 1.7 eV on Mn)", "starting_structure": "a calculated one from the Alexandria database"}, "ground_state": {"method": "r²SCAN+U+rVV10", "program": "dft", "energy_above_hull_meV_per_atom": 79, "magnetic_order": "antiferromagnetic"}, "notes_on_the_results": {"notes": ["They are fitted to E = −Σ J e·e over pairs of unit vectors, so a positive J favours parallel spins. There are 7 couplings, out to 8.6 Å, which take in those of longer bonds. The fit misses the energies by 0.02 meV per spin, where those energies span 2.0 meV per spin.", "All of one atom's couplings add up to: Mn +1.64 meV. In such a sum each counts as positive where it favours this order. In the model, parallel spins lie 2.0 meV per spin above this order, with the structure held.", "In the model this order is stable against every small turn, so no spiral, canting or other order lies lower."]}, "run_times": {"this_property": ["r²SCAN+U+rVV10 single point, 2 runs (14 atoms, 24 k-points, spin-polarised): 27 to 58 s each on 4 vCPUs (Intel Xeon).", "r²SCAN+U+rVV10 single point, 15 runs (28 atoms, spin-polarised): from 9 s (12 k-points) to 27 s (18 k-points) on 16 vCPUs, summing to 3.6 min.", "UppASD, classical Heisenberg Monte Carlo temperature scan with the model's ground state and spin waves (2 spins and 14 couplings per cell, supercells of some thousands of spins): 20 s on 16 vCPUs (Intel Xeon).", "Together these used 68 vCPU-minutes."]}}